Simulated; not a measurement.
{"material": "amorphous C₃₄Si₃₄H₃₂ at 2.197 g/cm³", "family": "covalent amorphous films", "design": {"base": "Si", "second": "H", "second_percent": 32, "third": "C", "third_percent": 34, "fourth": null, "fourth_percent": 0, "packing": 95}, "nominal_atomic_percent": {"C": 34.0, "H": 32.0, "Si": 34.0}, "method": "One cell of this glass, which learned potentials quenched from the melt and DFT then relaxed. One cell's values scatter about the glass's. Springs hindered gas molecules from forming while it was hot, and where there is Si they also hinder any O from bonding to C or H. The density is an input. So fast a quench leaves far more dangling bonds than a real film has, and the composition may really crystallise or unmix. VASP then calculated the cells in r²SCAN+rVV10 at one k-point, without spin. A cell counts as relaxed if no force is over 0.15 eV/Å. A learned potential proposes how the ions follow a strain or a field, and directions in which it slides are pinned. That can leave one cell's modulus a fifth too high. The moduli are Voigt's averages, an upper bound. Neighbours are counted within 0.4 Å of the sum of their covalent radii but not across four-membered rings, and their means are over the atoms other than hydrogen. The mean bond length averages each kind of bond's median, and leaves out bonds to hydrogen. The formation energy is from the elements' crystals and molecules, whose runs had their own cutoff and k-meshes, with no correction. The electrons' responses are plain r²SCAN's. The spectrum is of independent electrons on a finer mesh, with the empty bands raised by HSE06's shift. The index is at 633 nm, from ε∞ in a finite field, with that spectrum's dispersion. A defect's absorption can pull a cell's index below √ε∞.", "check_against_measurements": {"summary": "Against measurements on deposited films, at their measured densities, this method's mean error, and its root-mean-square error in a change, were: Young's modulus 15% high and 31% (9 cases, and 4 with no value); index 31% high and 76% (10 cases, and 7 with no value); dielectric constant κ 4% low and 23% (13 cases, and 1 with no value). Over amorphous materials of all sorts, they were 1% high and 2% for 50 bond lengths, and 1% high and 13% for 53 coordination numbers. The index did no better than predicting no change. No formation energy or thermal conductivity was compared.", "properties": {"Young's modulus": {"bar": "missed, with an error in a change of 31%, against a bar of 22% and 143% for predicting no change", "least_change_taken_as_resolved": "37%"}, "dielectric constant κ": {"bar": "missed, with an error in a change of 23%, against a bar of 15% and 40% for predicting no change", "least_change_taken_as_resolved": "27%"}, "mean bond length": {"bar": "missed, with an error in a change of 2.7% among films, against a bar of 2% and 22% for predicting no change", "least_change_taken_as_resolved": "4%"}, "mean coordination number": {"bar": "missed, with an error in a change of 13% (15% among films), against a bar of 10% and 69% for predicting no change", "least_change_taken_as_resolved": "17%"}}, "failed": {"refractive index": "an error in a change of 76%, against a bar of 3.5% and 18% for predicting no change"}}, "atoms_in_the_cell": {"C": 44, "H": 42, "Si": 44}, "density_g_per_cm3": 2.197, "youngs_modulus_gpa": 153.776, "mean_coordination": 3.977, "mean_bond_length_angstrom": 1.905, "formation_energy_ev_per_atom": 0.044, "pressure_gpa": -2.637, "bulk_modulus_gpa": 80.92, "shear_modulus_gpa": 64.979, "hse06_gap_between_levels_at_gamma_ev": 0.683, "failures": ["It gave no response to a field. Its gap in r²SCAN is under 0.25 eV, which is too narrow for a finite field."], "structure_from_the_learned_potential": {"cubic_cell_side_angstrom": 11.094, "positions_angstrom": {"C": [[9.49, 2.809, 5.82], [6.665, 8.781, 3.255], [9.687, 5.95, 10.016], [8.159, 0.599, 4.094], [0.348, 8.909, 5.736], [2.431, 5.088, 3.53], [2.031, 0.579, 0.58], [5.438, 7.447, 6.142], [9.67, 8.109, 3.373], [9.25, 3.88, 1.009], [5.403, 4.763, 7.726], [4.053, 7.156, 9.101], [4.573, 7.06, 1.609], [1.285, 10.325, 8.851], [1.589, 3.748, 0.886], [10.917, 8.459, 0.237], [10.594, 5.861, 2.211], [6.026, 9.575, 8.21], [8.569, 10.0, 1.358], [5.839, 8.853, 0.017], [7.895, 3.524, 8.706], [5.698, 10.43, 5.389], [7.822, 6.963, 1.067], [10.847, 5.825, 5.174], [3.075, 9.811, 6.455], [1.645, 1.988, 9.272], [8.232, 8.778, 6.121], [1.622, 3.554, 6.209], [8.276, 0.516, 7.085], [8.734, 8.913, 9.493], [0.47, 0.717, 6.725], [2.479, 6.503, 6.309], [10.79, 4.024, 7.968], [6.441, 2.374, 6.026], [3.138, 9.337, 5.058], [0.452, 7.159, 8.243], [1.908, 5.016, 9.127], [6.734, 6.595, 9.236], [4.362, 4.375, 10.534], [1.542, 7.677, 3.044], [4.247, 0.094, 10.264], [4.587, 4.284, 5.293], [9.527, 11.075, 4.489], [4.162, 10.131, 2.281]], "H": [[5.302, 2.121, 3.554], [1.259, 1.544, 4.331], [1.112, 10.319, 3.47], [9.189, 10.611, 2.018], [8.59, 3.032, 9.393], [4.138, 3.75, 2.022], [4.524, 1.621, 1.467], [6.78, 9.873, 3.262], [6.879, 3.852, 3.654], [8.651, 3.548, 1.861], [6.411, 6.078, 3.296], [9.981, 3.434, 8.358], [9.04, 3.239, 0.163], [8.341, 1.612, 3.729], [2.997, 8.631, 0.074], [2.569, 2.36, 3.089], [8.709, 5.86, 7.467], [6.908, 3.298, 9.114], [7.677, 0.119, 3.25], [6.955, 0.097, 10.171], [6.259, 4.736, 1.396], [1.364, 11.008, 1.13], [10.289, 0.211, 3.737], [4.93, 4.262, 0.351], [3.177, 9.642, 2.242], [10.861, 1.934, 0.221], [3.944, 2.45, 7.528], [1.016, 9.461, 9.439], [4.59, 0.661, 7.62], [2.996, 1.274, 5.984], [0.823, 8.884, 0.095], [8.414, 7.742, 6.45], [7.098, 5.345, 5.597], [9.016, 2.958, 4.846], [10.237, 11.066, 10.655], [2.443, 6.215, 0.312], [11.064, 3.275, 2.963], [10.087, 1.115, 8.993], [7.68, 10.587, 1.13], [4.343, 3.384, 10.063], [8.295, 5.608, 3.956], [3.651, 0.768, 4.208]], "Si": [[3.304, 6.782, 3.043], [9.198, 5.717, 0.707], [7.915, 9.827, 7.798], [5.754, 10.318, 9.941], [5.128, 5.543, 9.27], [4.986, 3.264, 6.878], [2.571, 4.86, 10.806], [8.195, 8.412, 2.283], [0.892, 5.998, 3.622], [3.735, 7.56, 5.335], [0.087, 5.467, 8.969], [8.002, 2.508, 7.062], [4.768, 10.425, 7.031], [11.004, 4.069, 1.698], [10.254, 7.712, 9.598], [4.215, 7.845, 10.898], [11.058, 7.728, 2.003], [1.32, 10.09, 6.977], [5.355, 8.788, 1.873], [9.859, 0.926, 6.064], [0.374, 0.836, 8.564], [7.298, 7.836, 10.497], [1.639, 1.764, 5.742], [6.232, 6.14, 1.835], [2.807, 4.772, 5.383], [4.262, 10.535, 4.137], [3.863, 0.398, 0.939], [9.581, 6.302, 3.86], [6.527, 8.728, 5.196], [0.613, 7.146, 6.353], [1.228, 2.122, 0.016], [7.0, 0.64, 5.604], [5.817, 3.186, 4.45], [1.488, 9.105, 4.243], [2.443, 6.591, 8.249], [2.725, 3.647, 2.409], [10.853, 4.086, 6.134], [2.541, 0.29, 9.83], [8.185, 5.455, 8.796], [9.702, 9.24, 4.966], [1.49, 3.477, 8.168], [9.592, 9.788, 10.946], [5.73, 5.574, 6.149], [5.564, 7.773, 8.076]]}}, "structure_relaxed_by_dft": {"cubic_cell_side_angstrom": 11.094, "positions_angstrom": {"C": [[9.506, 2.792, 5.821], [6.666, 8.77, 3.262], [9.688, 5.934, 10.023], [8.172, 0.603, 4.071], [0.327, 8.883, 5.725], [2.448, 5.13, 3.535], [2.016, 0.561, 0.559], [5.423, 7.459, 6.151], [9.661, 8.087, 3.376], [9.224, 3.859, 1.037], [5.296, 4.764, 7.729], [4.044, 7.164, 9.116], [4.576, 7.09, 1.612], [1.252, 10.294, 8.849], [1.593, 3.754, 0.906], [10.896, 8.454, 0.239], [10.58, 5.843, 2.228], [6.023, 9.58, 8.211], [8.546, 9.993, 1.361], [5.848, 8.864, 0.013], [7.89, 3.534, 8.703], [5.716, 10.433, 5.37], [7.818, 6.952, 1.064], [10.847, 5.809, 5.171], [3.06, 9.82, 6.394], [1.654, 1.974, 9.28], [8.224, 8.763, 6.112], [1.66, 3.538, 6.195], [8.283, 0.511, 7.07], [8.731, 8.914, 9.483], [0.49, 0.693, 6.724], [2.469, 6.502, 6.327], [10.802, 3.995, 7.968], [6.455, 2.378, 6.014], [3.104, 9.45, 5.023], [0.439, 7.152, 8.244], [1.906, 5.009, 9.136], [6.735, 6.59, 9.232], [4.356, 4.379, 10.559], [1.524, 7.699, 3.037], [4.261, 0.117, 10.251], [4.63, 4.289, 5.245], [9.538, 11.06, 4.468], [4.183, 10.166, 2.275]], "H": [[5.427, 2.128, 3.495], [1.311, 1.492, 4.325], [1.072, 10.361, 3.464], [9.183, 10.589, 2.025], [8.577, 3.041, 9.404], [4.163, 3.77, 2.045], [4.485, 1.657, 1.466], [6.815, 9.86, 3.289], [6.988, 3.883, 3.674], [8.657, 3.568, 1.933], [6.393, 6.095, 3.313], [9.988, 3.4, 8.34], [8.982, 3.173, 0.229], [8.359, 1.618, 3.701], [3.0, 8.678, 0.076], [2.564, 2.394, 3.14], [8.758, 5.886, 7.471], [6.885, 3.32, 9.092], [7.686, 0.122, 3.227], [6.999, 0.094, 10.158], [6.243, 4.727, 1.407], [1.36, 10.991, 1.126], [10.31, 0.179, 3.717], [4.94, 4.233, 0.365], [3.194, 9.676, 2.251], [10.85, 1.969, 0.205], [3.94, 2.386, 7.427], [1.025, 9.448, 9.483], [4.541, 0.668, 7.564], [3.011, 1.189, 6.012], [0.8, 8.9, 0.12], [8.398, 7.714, 6.423], [7.112, 5.4, 5.662], [9.037, 2.938, 4.841], [10.223, 11.087, 10.671], [2.43, 6.235, 0.325], [11.07, 3.27, 2.987], [10.07, 1.131, 8.984], [7.651, 10.583, 1.148], [4.318, 3.401, 10.049], [8.258, 5.595, 3.961], [3.709, 0.828, 4.233]], "Si": [[3.259, 6.825, 3.013], [9.172, 5.69, 0.706], [7.921, 9.814, 7.787], [5.77, 10.345, 9.939], [5.116, 5.544, 9.29], [4.976, 3.268, 6.843], [2.567, 4.866, 10.819], [8.194, 8.401, 2.283], [0.879, 5.996, 3.63], [3.721, 7.557, 5.393], [0.087, 5.443, 8.974], [8.011, 2.506, 7.069], [4.821, 10.427, 7.012], [10.995, 4.053, 1.708], [10.244, 7.703, 9.608], [4.214, 7.867, 10.891], [11.037, 7.715, 1.998], [1.239, 10.053, 6.988], [5.372, 8.811, 1.869], [9.871, 0.911, 6.046], [0.365, 0.838, 8.574], [7.301, 7.831, 10.5], [1.666, 1.744, 5.74], [6.223, 6.138, 1.841], [2.84, 4.769, 5.384], [4.317, 10.589, 4.103], [3.856, 0.421, 0.92], [9.56, 6.275, 3.862], [6.53, 8.717, 5.192], [0.596, 7.115, 6.351], [1.231, 2.126, 0.025], [7.016, 0.65, 5.589], [5.891, 3.204, 4.416], [1.434, 9.13, 4.218], [2.424, 6.587, 8.274], [2.744, 3.667, 2.424], [10.872, 4.067, 6.133], [2.545, 0.281, 9.82], [8.199, 5.455, 8.787], [9.679, 9.223, 4.952], [1.508, 3.464, 8.169], [9.571, 9.801, 10.945], [5.714, 5.573, 6.172], [5.573, 7.767, 8.097]]}}, "run_times": ["melt and quenches on learned NEPs in LAMMPS, and an anneal on PET-MAD-S 1.6, 6 runs (126 to 132 atoms): 7,322 to 9,594 s each on 4 vCPUs (AMD EPYC).", "r²SCAN+rVV10 relaxation in VASP, 6 runs (126 to 132 atoms): 250 to 806 s each on 16 vCPUs (AMD EPYC, Intel Xeon).", "r²SCAN response to a field in VASP, with no result: 79 s on 16 vCPUs (Intel Xeon).", "r²SCAN+rVV10 elastic constants in VASP, 6 runs (126 to 132 atoms): 609 to 1,499 s each on 16 vCPUs (AMD EPYC, Intel Xeon).", "HSE06 levels in VASP, 4 runs (126 to 132 atoms): 65 to 230 s each on 16 vCPUs (AMD EPYC).", "r²SCAN optical spectrum in VASP, 4 runs (126 to 132 atoms): 372 to 681 s each on 16 vCPUs (AMD EPYC, Intel Xeon).", "r²SCAN response to a field in VASP, 3 runs (126 to 132 atoms): 1,120 to 1,409 s each on 16 vCPUs (AMD EPYC).", "r²SCAN+rVV10 force constants in VASP, 3 runs (126 to 132 atoms): 779 to 1,076 s each on 16 vCPUs (AMD EPYC)."]}